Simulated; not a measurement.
{"formula": "Ta2Se3", "space_group": "P2_1/m", "property": "orbital make-up of the electronic states", "method": {"name": "r²SCAN, with Löwdin's projections of the states", "program": "our DFT code", "known_error": "In our tests on 61 crystals, our DFT code and VASP agreed within 0.05 eV on a centre and 1 point on a share nine times in ten, but another choice of orbitals often changes a share by 10 to 60% of itself, and typically moves a centre by 0.1 eV, or by 0.3 for an early metal's d and 0.7 for a metal's p."}, "notes": ["Our DFT code projects the states on free atoms' orbitals, made orthogonal by Löwdin's method, and our own script averages over energy, so counts and shares are approximate.", "A shell's centre is the mean energy of the middle 80% of its filled states, over all its element's atoms, and its marks are the means around their 10% and 90% points. Its count includes its share of the bonds, so a formally empty shell has one too.", "Energies are from the Fermi level, and states are counted down to −17 eV. A shell may have gaps between its marks, so its centre is a mean and needn't be a level. Weight in a distant band can pull a mark far out, and the centre too.", "Densities of states are of both spins, and are converged to about 5%, except beside narrow peaks and in dips. Those at the Fermi level are averaged over about 0.1 eV, so beside a steep edge they take in its tail.", "The rest of the states lies in shells that aren't named, such as most elements' outer s, or in no orbital, as between the atoms. Most metals' empty p shells aren't projected on, so their neighbours' counts and shares take in part of that weight.", "These states are calculated without spin–orbit coupling, which would split Se 4p and Ta 5d.", "The remaining notes are on the crystal's structure and ground state.", "A real form can lie above another if it is made at high pressure or temperature. DFT can also misrank two forms, as r²SCAN puts rutile above anatase, and hcp Co above bcc."], "caution": "The crystal's structure or ground state is in some doubt; see the notes after the results.", "values": {"filled_shells": {"Ta 5d": {"electrons_per_atom": 4.0, "centre_eV": -3.06, "lower_mark_eV": null, "upper_mark_eV": -0.5}, "Se 4p": {"electrons_per_atom": 4.4, "centre_eV": -4.23, "lower_mark_eV": -6.4, "upper_mark_eV": -2.2}}, "states_at_the_fermi_level_per_eV_per_atom": 0.38, "mean_states_per_eV_per_atom_in_ranges_from_the_fermi_level": {"−1.5 to 0 eV": 0.47, "−0.3 to 0 eV": 0.41, "0 to 0.3 eV": 0.37, "0 to 1.5 eV": 0.37}, "shares_at_the_fermi_level_percent": {"Ta 5d": 77, "Se 4p": 19, "the rest": 4}, "states_at_the_fermi_level_per_eV_per_atom_of_its_element": {"Ta 5d": 0.73, "Se 4p": 0.12}}, "structure": {"cell": {"a": 6.608, "b": 3.426, "c": 9.281, "beta": 104.53}, "sites": [["Ta", "2e", 0.114, 0.25, 0.1331], ["Ta", "2e", 0.3245, 0.25, 0.5008], ["Se", "2e", 0.525, 0.25, 0.2953], ["Se", "2e", 0.7289, 0.25, 0.0125], ["Se", "2e", 0.9667, 0.25, 0.6579]], "relaxed_in": "r²SCAN", "starting_structure": "a calculated one from the Materials Project"}, "ground_state": {"method": "r²SCAN", "program": "our DFT code", "energy_above_hull_meV_per_atom": 19, "magnetic_order": "none"}, "notes_on_the_results": {"notes": ["Part of Ta 5d lies far down, among the s bands, which pull its lower mark down to −8.5 eV, so that isn't given as a value.", "Within 1.5 eV of the Fermi level the density of states, per eV and atom and averaged over about 0.1 eV, is highest (0.68) at −0.90 eV. It stays above half of that from −1.63 to −0.43 eV. Within 1.5 eV of the Fermi level it is lowest (0.20) at +0.65 eV.", "The remaining notes are on the crystal's structure and ground state.", "Another structure of this formula, one built by analogy with a form of Nb₂Te₃, in space group C2/m, lies 6 meV per atom below the crystal."]}, "run_times": {"this_property": ["Our DFT code, r²SCAN single point with density of states (10 atoms, 240 k-points, 1,672-point k-mesh for the density of states): 26 s on 16 vCPUs (AMD EPYC)."]}}